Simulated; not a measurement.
{"formula": "CsTl2NpCl8", "space_group": "P-1", "property": "relaxed structure and formation energy", "method": {"name": "r²SCAN+rVV10", "program": "dft", "known_error": "On compounds of Pa to Cm in our tests, with or without rVV10, it missed over 50 measured formation enthalpies by 0.07 to 0.08 eV per atom and 147 volumes by 2.2% on average."}, "notes": ["A learned potential took the relaxation's first steps, and DFT finished it. No distortion of lower symmetry was looked for, except any that an order of spins or orbitals brings, so the crystal may be unstable against one.", "The values with spin–orbit coupling rest on a further run, with no atom moved and the spins started along c. All the others leave it out. With Pa to Cm we haven't tested the coupling's effect on the formation energy against measurement, and it can differ much between functionals and between programs.", "The hull is built from a list of measured and predicted phases of these elements, in the same method. Most of those were relaxed by a learned potential and then loosely by DFT, which in a few left the potential's cell as it was.", "In our tests the cohesive energies of Th to Cm missed by up to 1 eV per atom.", "Without spin–orbit coupling, which lowers free atoms of Tl, Pb, Bi and Po, the cohesive energy is too high.", "A label such as Cl1 counts that element's sites, in the structure's order.", "The formation energy is relative to bcc Cs, hcp Tl, α-Np and Cl₂ molecules.", "Our list of phases has no other structure of this formula, so none was compared.", "A partly filled 5f shell has several states in r²SCAN, and a calculation can end in one that is up to 0.1 eV per atom above the lowest, with another gap and another ranking of the magnetic orders.", "The moments on neptunium are the spins alone, without the orbital moment, which opposes the spin and is usually as large or larger. The real moments on neptunium, and their order, may be quite different, or they may vanish.", "Neptunium has no stable isotope, so this crystal is radioactive.", "r²SCAN+rVV10 can give a metal moments that are too large, or that the real one lacks, and can choose the wrong order."], "caution": "Some of these results are doubtful; see the notes after them.", "values": {"formation_energy_eV_per_atom": -1.72, "energy_above_hull_meV_per_atom": 123, "cohesive_energy_eV_per_atom": 3.46, "band_gap_eV": 0.0, "states_at_fermi_level_per_eV_per_atom": 0.25, "unenhanced_sommerfeld_coefficient_mJ_per_K2_per_mol_of_atoms": 0.6, "density_g_per_cm3": 4.65, "volume_Å3_per_atom": 31.61, "magnetic_order": "antiferromagnetic", "kind_of_order_is_decided_in_this_method": true, "net_moment_μB_per_formula_unit": 0.0, "formation_energy_with_spin_orbit_eV_per_atom": -1.691, "band_gap_with_spin_orbit_eV": 0.0, "states_at_fermi_level_with_spin_orbit_per_eV_per_atom": 0.51, "dimensions_of_bonding": 3, "is_polar": false, "nearest_neighbours_Å": {"Np–Cl": 2.59, "Tl–Cl": 2.88, "Cs–Cl": 3.46}, "neighbours": {"Cs": "8 Cl (4 at 3.46, 2 at 3.50 and 2 at 3.64 Å)", "Tl": "6 Cl at 2.88 to 3.19 Å [2 more Cl at 3.82 to 3.88 Å]", "Np": "6 Cl (2 at 2.59, 2 at 2.60 and 2 at 2.61 Å) [NpCl₆ octahedron, angles 85 to 95°]", "Cl1 and Cl2": "1 Np at 2.60 to 2.61 Å, 1 Tl at 3.11 to 3.18 Å and 1 Cs at 3.46 Å", "Cl3": "1 Np at 2.59 Å and 2 Tl at 3.14 and 3.19 Å", "Cl4": "2 Tl at 2.88 Å (105° apart) and 2 Cs at 3.50 and 3.64 Å"}, "lowest_mixture_of_other_formulas": [{"formula": "Cs2NpCl6", "space_group": "P-3m1", "share_of_atoms": 0.375, "formation_energy_eV_per_atom": -2.399, "structure_is_by_analogy": true}, {"formula": "Tl2NpCl6", "space_group": "P2_1/c", "share_of_atoms": 0.375, "formation_energy_eV_per_atom": -1.813, "structure_is_from": "Alexandria"}, {"formula": "Tl2Cl3", "space_group": "Pnma", "share_of_atoms": 0.139, "formation_energy_eV_per_atom": -1.147, "structure_is_from": "the Materials Project"}, {"formula": "TlCl3", "space_group": "C2/m", "share_of_atoms": 0.111, "formation_energy_eV_per_atom": -0.939, "structure_is_from": "the Materials Project"}], "energy_above_that_mixture_meV_per_atom": 123}, "structure": {"cell": {"a": 5.877, "b": 7.11, "c": 9.727, "alpha": 90.39, "beta": 90.51, "gamma": 111.07}, "sites": [["Cs", "1a", 0, 0, 0], ["Tl", "2i", 0.4981, 0.5016, 0.7652], ["Np", "1b", 0, 0, 0.5], ["Cl", "2i", 0.0406, 0.7633, 0.3034], ["Cl", "2i", 0.0474, 0.7662, 0.6941], ["Cl", "2i", 0.4566, 0.2309, 0.5025], ["Cl", "2i", 0.3817, 0.6938, 0.0022]], "relaxed_in": "r²SCAN+rVV10", "before_relaxation": {"source": "a calculated one from the Alexandria database", "space_group": "P-1", "cell": {"a": 6.222, "b": 7.756, "c": 9.996, "alpha": 90.28, "beta": 90.75, "gamma": 105.84}, "sites": [["Cs", "1a", 0, 0, 0], ["Tl", "2i", 0.4927, 0.4984, 0.7784], ["Np", "1b", 0, 0, 0.5], ["Cl", "2i", 0.0687, 0.7917, 0.3174], ["Cl", "2i", 0.0805, 0.797, 0.6818], ["Cl", "2i", 0.396, 0.1916, 0.4992], ["Cl", "2i", 0.4424, 0.7282, 0.0015]]}}, "notes_on_the_results": {"notes": ["The states at the Fermi level are averaged over about 0.1 eV. Its bands overlap so little that this average may be what gives it most of them, so they and the Sommerfeld coefficient are only rough.", "Through its 6 Cl, Tl shares edges with 2 Tl and 2 Np. Through its 6 Cl, Np shares edges with 4 Tl. That count leaves out Cs.", "Against the structure on which the magnetic orders were first compared, the lowest one's relaxation strains the crystal by up to 3.1% and shifts atoms by up to 0.14 Å.", "Any gap is under 0.05 eV, as the valence and conduction bands touch or nearly do. r²SCAN puts the filled 5f levels of neptunium too high and the empty ones too low, which can close a gap. Such salts are usually insulators, so the real crystal may well have a gap.", "With spin–orbit coupling it has no gap, as the valence and conduction bands overlap by at least 0.05 eV. Without it there is none, as they overlap by at least 0.02 eV. The two overlaps come from different k-points, so a change in them needn't all be the coupling's. Spin–orbit coupling's change in the states at the Fermi level is so large that it may come from a sharp peak in the density of states, and is then unreliable."]}, "run_times": {"relaxation_and_ground_state": ["The learned potential PET-OMat, first guess at the structure, which DFT may not use (12 atoms): 9 s on 4 vCPUs (Intel Xeon).", "r²SCAN+rVV10 single point, 21 runs: from 18 s (12 atoms, 60 k-points, light settings) to 11 min (24 atoms, 32 k-points, spin-polarised, light settings) on 16 vCPUs, summing to 68 min.", "r²SCAN+rVV10 relaxation, 5 runs (spin-polarised): from 89 s (12 atoms, 112 k-points, 2 steps) to 21 min (12 atoms, 48 k-points, 26 steps) on 16 vCPUs, summing to 44 min.", "r²SCAN+rVV10 relaxation (24 atoms, 36 k-points, spin-polarised, 16 steps): 43 min on 32 vCPUs (Intel Xeon).", "r²SCAN+rVV10 relaxation, with its SCF unconverged (24 atoms, 36 k-points, spin-polarised): 6.5 min on 16 vCPUs (Intel Xeon).", "r²SCAN+rVV10 single point with band energies, 3 runs (24 atoms, 128 k-points, spin-polarised): from 7.8 min (bands at 59 k-points) to 13 min (bands at 15 k-points) on 32 vCPUs (Intel Xeon), summing to 31 min.", "r²SCAN+rVV10 single point with density of states (24 atoms, 32 k-points, 256-point k-mesh for the density of states, spin-polarised): 4.4 min on 16 vCPUs (AMD EPYC).", "r²SCAN+rVV10+SOC single point with density of states (24 atoms, 32 k-points, 256-point k-mesh for the density of states): 42 min on 16 vCPUs (Intel Xeon).", "r²SCAN+rVV10+SOC single point with band energies (24 atoms, 32 k-points, bands at 13 k-points): 35 min on 16 vCPUs (Intel Xeon).", "Together these used 93 vCPU-hours."]}}